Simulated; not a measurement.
{"formula": "LiZrCoSn", "space_group": "F-43m", "property": "refractive index and optical absorption", "method": {"name": "r²SCAN by independent particles, moved to HSE06's gap, without excitons, local fields, phonons or spin–orbit coupling", "program": "dft", "known_error": "In our tests on 54 crystals with direct gaps over 1.2 eV, it missed the refractive index measured below the gap by 3% on average, while Abbe numbers were about a quarter too high, and absorption near the edge was often only half the measured."}, "notes": ["The onsets share the error of HSE06's gap. In our tests on eight compounds of Cr, Fe, Co or Ni without moments, HSE06's gap was always wider than the measured one, by 0.5 to 2.3 eV, about as much as it lay above plain r²SCAN's.", "Coordinates of k are in the reciprocal axes of the conventional cell.", "The remaining notes are on the crystal's structure and ground state.", "In an intermetallic compound, boride, carbide or silicide of a transition metal, the gap in r²SCAN can be too wide as well as too narrow."], "caution": "Some of these results are doubtful; see the notes after them.", "values": {"refractive_index_at_long_wavelengths": 4.19, "electronic_permittivity": 17.5, "refractive_index_at_589_nm": 6.07, "abbe_number": null, "onset_of_direct_absorption_at_1_per_μm_eV": 2.19, "onset_above_band_gap_eV": 0.68, "onset_of_direct_absorption_at_10_per_μm_eV": 2.23, "direct_absorption_at_589_nm_per_μm": 0, "efficiency_of_an_ideal_solar_cell_0.5_μm_thick_by_direct_absorption_percent": 11.7}, "structure": {"cell": {"a": 6.263}, "sites": [["Li", "4a", 0, 0, 0], ["Zr", "4c", 0.25, 0.25, 0.25], ["Co", "4b", 0.5, 0.5, 0.5], ["Sn", "4d", 0.75, 0.75, 0.75]], "relaxed_in": "r²SCAN", "starting_structure": "a calculated one from the Open Quantum Materials Database"}, "ground_state": {"method": "r²SCAN", "program": "dft", "energy_above_hull_meV_per_atom": 0, "magnetic_order": "none"}, "notes_on_the_results": {"notes": ["Every transition is moved up by 0.45 eV, which makes the least direct gap 2.19 eV, as in HSE06. The band gap in HSE06 is 1.51 eV, and without phonons nothing is absorbed between the two.", "The transition across r²SCAN's least direct gap, at a point near k = (1, 0.33, 0), is weak: its Kane energy 2|p|²/m is 0.52 eV, as a mean over polarisations. The first transition at that point whose mean Kane energy is 1 eV or more lies 0.95 eV higher. But absorption is strong just above that gap, so the transition across the least direct gap doesn't describe the edge.", "Up to 9 eV, the mean ε₂, smoothed by 0.1 eV, has peaks of 40 at 2.5 eV, 36 at 3.2 eV and 8.7 at 7.6 eV.", "The index rises by 0.1100 from 656 to 486 nm, for an Abbe number of 46.4, which doesn't count, since the crystal absorbs at or near those wavelengths.", "Sunlight (AM1.5G) offers 28.6 mA/cm² above the band gap of 1.51 eV, of which a film 500 nm thick on a mirror, with no reflection at its front, absorbs 10.7 by direct transitions. With only the radiative loss of a perfect absorber with that gap, a film's efficiency would be 11.7%. With so indirect a gap a real film also absorbs with a phonon's help, as silicon does, and could be far more efficient."]}, "run_times": {"this_property": ["HSE06 single point with band energies (4 atoms, 6×6×6 k-mesh, bands at 2 k-points): 15 s on 16 vCPUs (Intel Xeon).", "r²SCAN single point with independent-particle optics (4 atoms, 7×7×7 k-mesh, 47 bands, k·p interpolation between the k-points): 16 s on 4 vCPUs (AMD EPYC).", "r²SCAN single point with independent-particle optics (4 atoms, 7×7×7 k-mesh, 1 k-point for the optics, 17 empty bands): 5 s on 4 vCPUs (AMD EPYC).", "Together these used 5.4 vCPU-minutes."]}}